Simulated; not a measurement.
{"formula": "MgFe2O4", "space_group": "Imma", "property": "the electronic and static permittivities, Born charges and optical vibrations at Γ", "method": {"name": "the dielectric response, starting from the crystal as relaxed in r²SCAN", "program": "our DFT code", "run_in": "r²SCAN, with HSE06's ε∞", "as_run": ["Our DFT code calculated the vibrations at Γ and the Born charges in r²SCAN, from the forces and the Berry phases with atoms moved, for the relaxed crystal, in its magnetic order. Perturbation theory here doesn't take that functional with spin, so the electronic permittivity is HSE06's, on the same structure. In our tests HSE06's electronic permittivity was 5% below the measured one in MnO, and 7 to 25% below PBEsol+U's in four oxides."], "by_quantity": ["birefringence: HSE06, on the structure from r²SCAN, of the electrons alone, at long wavelengths; in size", "electronic permittivity: HSE06, on the structure from r²SCAN", "refractive index: HSE06, on the structure from r²SCAN, of the electrons alone, at long wavelengths"], "in_general": "Perturbation theory gives the electronic permittivity and, except in most magnets, the Born charges. Where it can't take the ground state's functional, another stands in. Harmonic vibrations give the ions' part. Against measurements, r²SCAN's electronic permittivity was typically 5% off (HSE06's 2%), at worst 31% high or 66% low, and the top frequency 3%. Across 120 crystals, r²SCAN's static permittivity was typically 4% off below 20, and 21% above. Our DFT code gives the electrons' response and force constants. A repeat uses VASP. Our own scripts take slopes where runs give only forces or Berry phases, impose symmetry and sum rules, find the modes, and apply Gonze and Lee's formulas.", "caveats": ["The real crystal is a cubic spinel that is mostly inverse, with Mg and Fe mixed on the octahedral sites. This is an ordered model of the wholly inverse one, in Imma, whose a and b axes lie at 45° to the cube's."]}, "notes": ["Our DFT code calculated the vibrations at Γ and the Born charges in r²SCAN, from the forces and the Berry phases with atoms moved, for the relaxed crystal, in its magnetic order. Perturbation theory here doesn't take that functional with spin, so the electronic permittivity is HSE06's, on the same structure. In our tests HSE06's electronic permittivity was 5% below the measured one in MnO, and 7 to 25% below PBEsol+U's in four oxides."], "structure": {"cell": {"a": 5.892, "b": 5.925, "c": 8.328}, "sites": [["Mg", "4a", 0, 0, 0], ["Fe", "4c", 0.25, 0.25, 0.25], ["Fe", "4e", 0, 0.25, 0.6203], ["O", "8h", 0, 0.0125, 0.2493], ["O", "8i", 0.2415, 0.25, 0.0126]], "relaxed_in": "r²SCAN", "starting_structure": "a guess, made by putting its elements into the structure of NiFe2O4 from the Materials Project"}, "values": {"electronic_permittivity": "4.69 (in HSE06, on the structure from r²SCAN)", "static_permittivity": 16.2, "refractive_index": "2.165 (in HSE06, on the structure from r²SCAN)", "birefringence": "0.073 (in HSE06, on the structure from r²SCAN)", "lowest_optical_vibration_at_Γ_in_cm⁻¹": "130 (in r²SCAN)", "highest_vibration_at_Γ_without_the_longitudinal_shift_in_cm⁻¹": "679 (in r²SCAN)", "highest_vibration_at_Γ_with_the_longitudinal_shift_in_cm⁻¹": 744}, "notes_on_the_results": {"notes": ["Electronic permittivity ε∞, with the ions held: 4.51 along a, 4.72 along b and 4.83 along c, with a mean of 4.69. Well below the gap and above the vibrations, the mean gives a refractive index of 2.165, and the birefringence is 0.073.", "Born charges in e, as means over directions: Mg +2.17 (principal values +1.75, +2.34 and +2.41), Fe1 +4.03 (principal values +3.49, +3.51 and +5.08), Fe2 +3.10 (principal values +2.70, +3.22 and +3.38), O1 −2.47 (principal values −3.45, −2.40 and −1.55), O2 −2.18 (principal values −3.33, −1.83 and −1.38).", "Static permittivity, with the ions free and the cell held: 22.2 along a, 12.3 along b and 14.1 along c, with a mean of 16.2. Of the 11.5 that the ions add to the mean, 2.97 comes from the vibration at 296 cm⁻¹ (kinetic energy 80% O and 16% Fe), 1.83 from that at 143 cm⁻¹ (75% Fe, 14% Mg and 11% O) and 1.43 from that at 374 cm⁻¹ (54% O and 40% Fe). The polar vibrations' mean frequency, weighted by what each adds and taken over inverse squares, is 254 cm⁻¹.", "Optical vibrations at Γ, without the longitudinal shift, run from 130 to 679 cm⁻¹, and number 39. The lowest one's kinetic energy is 88% Fe, and the highest one's 100% O. With the field that a long polar wave brings, the highest frequency in any direction is 744 cm⁻¹, and that vibration's kinetic energy is 76% O and 18% Fe.", "For comparison, the crystal was relaxed again and calculated wholly in PBEsol, with a U of 3.5 eV on Fe. Its volume there is 0.7% larger. That gives a mean electronic permittivity of 6.17 and a static one of 16.1, with the lowest vibration at 135 cm⁻¹."]}, "run_times": {"this_calculation": ["Our DFT code, r²SCAN finite-difference Γ-point phonons with their ground state (14 atoms, 144 k-points, spin-polarised): 9.2 min on 16 vCPUs (Intel Xeon).", "Our DFT code, r²SCAN single point with Berry-phase polarisation, 16 runs (14 atoms, 7×7×7 k-mesh, spin-polarised): 36 s to 4.2 min each on 16 vCPUs, summing to 32 min.", "Our DFT code, HSE06 single point (14 atoms, 4×4×4 k-mesh, spin-polarised): 29 s on 16 vCPUs (AMD EPYC).", "Our DFT code, HSE06 DFPT permittivity and Born charges with their ground state (14 atoms, 4×4×4 k-mesh, spin-polarised): 12 min on 32 vCPUs (AMD EPYC).", "Our DFT code, PBEsol+U single point, 2 runs (14 atoms, spin-polarised): 7 s (4×4×4 k-mesh) and 12 s (300 k-points) on 4 vCPUs (AMD EPYC).", "Our DFT code, PBEsol+U relaxation (14 atoms, 4×4×4 k-mesh, spin-polarised, 5 steps): 9 s on 4 vCPUs (AMD EPYC).", "Our DFT code, PBEsol+U single point with band energies (14 atoms, 300 k-points, bands at 93 k-points, spin-polarised): 60 s on 16 vCPUs (Intel Xeon).", "Our DFT code, PBEsol+U single point with band energies (14 atoms, 300 k-points, bands at 4 k-points, spin-polarised): 11 s on 4 vCPUs (AMD EPYC).", "Our DFT code, PBEsol+U DFPT Γ-point phonons, permittivity and Born charges with their ground state (14 atoms, 5×5×5 k-mesh, 6×6×6 k-mesh for the field's response in a reduced basis, spin-polarised): 12 min on 16 vCPUs (Intel Xeon).", "Together these used 21 vCPU-hours."]}}